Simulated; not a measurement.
{"material": "amorphous Hf₀.₉P₀.₁O₂.₀₅ on SiGe₃", "family": "amorphous insulators on silicon, germanium and other cubic channels", "design": {"channel": "SiGe3", "host": "Hf", "guest": "P", "share": 0.1, "nitrogen": 0}, "what": "one periodic stack of amorphous Hf₀.₉P₀.₁O₂.₀₅ and SiGe₃(001), with two interfaces", "formula": "Hf36Ge64O98P4Si24", "method": "A stack is periodic, with two abrupt interfaces on SiGe₃(001), and has no native oxide, interlayer, hydrogen or fixed charge. The insulator has just enough extra anions to take the electrons of the faces' cut bonds. The channel is an unstrained, ordered cell of eight atoms, and not a random alloy. The insulator was melted and quenched between the faces by the learned potential PET-MAD, with every mass set to 25 u, under restraints that keep the channel whole, its back bonds free of anions, the anions apart and the film unpolarised. Then r²SCAN relaxed it for up to about eight steps at one k-point, with the channel's inner planes held, and lined up the two sides by the potentials at their atoms. The insulator's edges are medians over 6 cells of the glass alone, which PET-MAD quenched and r²SCAN relaxed. They are from PBE0 with 1/ε∞ of exact exchange, in one snapshot of PET-MAD's zero-point and 300 K vibrations. The channel's edges are HSE06's at r²SCAN's lattice, with the valence edge raised as spin–orbit coupling raises r²SCAN's. The code is our DFT code, but for the channel's lattice and spin–orbit shift and the glass's ε∞, which are VASP's.", "check_against_measurements": {"summary": "This method failed its check, against internal photoemission from one group on 12 channels and photoemission from seven groups on silicon. Between channels, a change in the insulator's conduction edge over the channel's valence edge was 0.68 eV off (root mean square), where 0.5 was allowed and predicting no change gives 0.70. A change of insulator was 0.69 eV off for electrons, against 0.64, and 0.87 for holes, against 0.92. Without silica, both were about twice as far off as predicting no change. Against internal photoemission, the conduction edges of insulators other than silica lay 0.5 eV too low on silicon, on average, and 0.5 eV too high on germanium. Barriers for holes were 0.7 eV too high on average, and Al₂O₃'s and HfO₂'s on silicon 0.9 to 2.3 eV too high. Nine of the alloy channels weren't compared, SiGe among them. The channel's gap, which the barrier for electrons subtracts, is unchecked, as are the density, the permittivity and the bonds.", "properties": {}}, "caveats": ["The potential feels no long-range field, and it sets where the ions near the interface end up, and so the interface's dipole. Melting eight pairs again in r²SCAN moved their mean barriers by up to 0.7 eV, and the standard errors leave that out.", "A stack has a gap if r²SCAN gives it over 0.3 eV at its one k-point. The others are averaged in, and the mean is unsound if they are the majority.", "By our own rule, a cell is partly crystallised if its cations' strongest Bragg peak is over half a perfect crystal's. Glassy ones have 0.15 to 0.4 of it, and some lie between.", "The hybrid's gaps of these glasses can miss those of real films by about 2 eV either way. Silica's is 9.9 eV against a measured 8.9 (Afanas'ev and Stesmans, 2000)."], "this_stack": {"electron_barrier_ev": 2.131, "hole_barrier_ev": 3.45, "r2scan_gap_at_one_k_point_ev": 1.155}, "mean_of_all_stacks": {"electron_barrier_ev": 2.547, "hole_barrier_ev": 3.034, "percent_with_a_gap": 100.0}, "partly_crystallised": false, "strongest_bragg_peak_of_the_cations": 0.198, "mean_atom_of_the_channel_faces": {"bonds_to_insulator_anions": 2.0, "bonds_to_insulator_cations": 0.0, "bonds_along_the_face": 0.0, "share_with_under_four_bonds": 0.0}, "largest_force_left_ev_angstrom": 0.118, "quench_ps": 13.8, "structure_from_learned_potential": {"lattice_angstrom": [[11.229, 0.0, 0.0], [0.0, 11.229, 0.0], [0.0, 0.0, 32.108]], "sites_fractional": [["Ge", 0.036, 0.0124, 0.4397], ["Ge", 0.2338, 0.2415, 0.4454], ["Ge", 0.9805, 0.4839, 0.439], ["Ge", 0.2775, 0.7624, 0.4353], ["Ge", 0.4841, 0.9716, 0.4331], ["Ge", 0.7747, 0.2719, 0.4311], ["Ge", 0.5321, 0.506, 0.4325], ["Ge", 0.7235, 0.7308, 0.4406], ["Ge", 0.3733, 0.1297, 0.397], ["Ge", 0.3802, 0.6147, 0.3929], ["Ge", 0.8829, 0.1145, 0.3952], ["Ge", 0.8718, 0.6274, 0.3958], ["Si", 0.1284, 0.3775, 0.3969], ["Si", 0.1363, 0.8765, 0.3931], ["Si", 0.64, 0.3797, 0.387], ["Si", 0.6273, 0.8679, 0.3915], ["Si", 0.253, 0.0036, 0.3508], ["Si", 0.2481, 0.4965, 0.3516], ["Si", 0.7508, 0.9973, 0.3514], ["Si", 0.7574, 0.5067, 0.348], ["Ge", 0.0041, 0.2507, 0.352], ["Ge", 0.0023, 0.753, 0.3524], ["Ge", 0.5018, 0.2519, 0.3512], ["Ge", 0.4996, 0.7478, 0.3493], ["Ge", 0.1264, 0.1236, 0.306], ["Ge", 0.3736, 0.3764, 0.306], ["Ge", 0.1264, 0.6236, 0.306], ["Ge", 0.3736, 0.8764, 0.306], ["Ge", 0.6264, 0.1236, 0.306], ["Ge", 0.8736, 0.3764, 0.306], ["Ge", 0.6264, 0.6236, 0.306], ["Ge", 0.8736, 0.8764, 0.306], ["Ge", 0.0014, 0.9986, 0.2613], ["Ge", 0.2486, 0.2514, 0.2613], ["Ge", 0.0014, 0.4986, 0.2613], ["Ge", 0.2486, 0.7514, 0.2613], ["Ge", 0.5014, 0.9986, 0.2613], ["Ge", 0.7486, 0.2514, 0.2613], ["Ge", 0.5014, 0.4986, 0.2613], ["Ge", 0.7486, 0.7514, 0.2613], ["Ge", 0.3736, 0.1236, 0.2176], ["Ge", 0.3736, 0.6236, 0.2176], ["Ge", 0.8736, 0.1236, 0.2176], ["Ge", 0.8736, 0.6236, 0.2176], ["Si", 0.1264, 0.3764, 0.2176], ["Si", 0.1264, 0.8764, 0.2176], ["Si", 0.6264, 0.3764, 0.2176], ["Si", 0.6264, 0.8764, 0.2176], ["Si", 0.2486, 0.9986, 0.1749], ["Si", 0.2486, 0.4986, 0.1749], ["Si", 0.7486, 0.9986, 0.1749], ["Si", 0.7486, 0.4986, 0.1749], ["Ge", 0.0014, 0.2514, 0.1749], ["Ge", 0.0014, 0.7514, 0.1749], ["Ge", 0.5014, 0.2514, 0.1749], ["Ge", 0.5014, 0.7514, 0.1749], ["Ge", 0.1264, 0.1236, 0.1311], ["Ge", 0.3736, 0.3764, 0.1311], ["Ge", 0.1264, 0.6236, 0.1311], ["Ge", 0.3736, 0.8764, 0.1311], ["Ge", 0.6264, 0.1236, 0.1311], ["Ge", 0.8736, 0.3764, 0.1311], ["Ge", 0.6264, 0.6236, 0.1311], ["Ge", 0.8736, 0.8764, 0.1311], ["Ge", 0.0034, 0.0021, 0.0844], ["Ge", 0.2528, 0.2469, 0.0845], ["Ge", 0.0056, 0.5014, 0.0865], ["Ge", 0.2445, 0.7529, 0.0842], ["Ge", 0.5027, 0.0026, 0.0857], ["Ge", 0.7515, 0.2451, 0.0866], ["Ge", 0.4973, 0.504, 0.0874], ["Ge", 0.753, 0.7465, 0.0865], ["Ge", 0.383, 0.1257, 0.0376], ["Ge", 0.3639, 0.6156, 0.0417], ["Ge", 0.8702, 0.1184, 0.0394], ["Ge", 0.8828, 0.6261, 0.0412], ["Si", 0.1345, 0.3831, 0.0438], ["Si", 0.1361, 0.892, 0.0386], ["Si", 0.6328, 0.3842, 0.0489], ["Si", 0.6334, 0.8773, 0.046], ["Si", 0.2916, 0.9798, 0.9916], ["Si", 0.2743, 0.4688, 0.9949], ["Si", 0.7628, 0.9696, 0.9977], ["Si", 0.771, 0.4776, 0.005], ["Ge", 0.983, 0.2804, 0.0051], ["Ge", 0.9897, 0.7785, 0.9991], ["Ge", 0.5047, 0.2839, 0.0004], ["Ge", 0.489, 0.7621, 0.0083], ["O", 0.7706, 0.521, 0.8844], ["Hf", 0.3693, 0.3359, 0.6365], ["O", 0.9346, 0.8407, 0.7732], ["O", 0.7743, 0.0208, 0.5388], ["O", 0.411, 0.5021, 0.8155], ["O", 0.7144, 0.1827, 0.7245], ["Hf", 0.9903, 0.5628, 0.5482], ["Hf", 0.6493, 0.8052, 0.7552], ["O", 0.1005, 0.4345, 0.8658], ["O", 0.3217, 0.0739, 0.8178], ["O", 0.1126, 0.7313, 0.7271], ["O", 0.7767, 0.6954, 0.7246], ["O", 0.0682, 0.0081, 0.796], ["O", 0.5741, 0.459, 0.5492], ["Hf", 0.7239, 0.3676, 0.9181], ["O", 0.4025, 0.8651, 0.8338], ["Hf", 0.6944, 0.4145, 0.5896], ["O", 0.4323, 0.1829, 0.8934], ["O", 0.3821, 0.8685, 0.9909], ["O", 0.4193, 0.5147, 0.6497], ["O", 0.5493, 0.0115, 0.4802], ["Hf", 0.4136, 0.9631, 0.7779], ["Hf", 0.1165, 0.0196, 0.6179], ["O", 0.067, 0.2567, 0.96], ["O", 0.5454, 0.7049, 0.9619], ["O", 0.2499, 0.6103, 0.8627], ["O", 0.2928, 0.3067, 0.8258], ["O", 0.5853, 0.9396, 0.7977], ["O", 0.3247, 0.6688, 0.7115], ["O", 0.2282, 0.171, 0.7532], ["O", 0.3226, 0.3485, 0.5781], ["O", 0.8607, 0.5726, 0.7961], ["O", 0.0609, 0.5371, 0.776], ["O", 0.7379, 0.434, 0.7401], ["Hf", 0.6213, 0.6244, 0.9164], ["O", 0.8456, 0.0365, 0.8001], ["Hf", 0.3742, 0.27, 0.7682], ["O", 0.2597, 0.6552, 0.7825], ["O", 0.7297, 0.7574, 0.8939], ["O", 0.0752, 0.3181, 0.7881], ["Hf", 0.5502, 0.1522, 0.6073], ["O", 0.9408, 0.8894, 0.8471], ["Hf", 0.1524, 0.2882, 0.5506], ["O", 0.8617, 0.8698, 0.9847], ["O", 0.8394, 0.4886, 0.5692], ["O", 0.6755, 0.1057, 0.6515], ["O", 0.2515, 0.9065, 0.6153], ["O", 0.9925, 0.2231, 0.5348], ["Hf", 0.9519, 0.6713, 0.7499], ["O", 0.2272, 0.3185, 0.6742], ["O", 0.643, 0.5672, 0.6342], ["O", 0.2259, 0.7079, 0.4845], ["O", 0.7766, 0.8009, 0.4852], ["O", 0.8524, 0.2436, 0.9049], ["Hf", 0.6346, 0.1181, 0.5155], ["O", 0.2785, 0.8599, 0.7533], ["O", 0.7031, 0.0294, 0.8704], ["Hf", 0.3919, 0.6828, 0.8318], ["Hf", 0.9297, 0.4073, 0.7654], ["Hf", 0.5948, 0.1063, 0.9139], ["O", 0.7247, 0.2305, 0.5766], ["O", 0.1848, 0.1376, 0.878], ["Hf", 0.8176, 0.2279, 0.6718], ["O", 0.3859, 0.3822, 0.9825], ["O", 0.7051, 0.2244, 0.477], ["Hf", 0.8864, 0.1397, 0.5705], ["Hf", 0.8075, 0.1673, 0.8448], ["O", 0.206, 0.5179, 0.9544], ["Hf", 0.4231, 0.5478, 0.7478], ["Hf", 0.1974, 0.469, 0.8101], ["P", 0.2711, 0.6616, 0.5278], ["O", 0.5593, 0.6064, 0.7005], ["O", 0.5058, 0.8969, 0.7242], ["O", 0.9258, 0.5281, 0.7111], ["Hf", 0.4324, 0.3845, 0.5265], ["O", 0.3388, 0.5452, 0.5223], ["Hf", 0.6099, 0.8689, 0.8559], ["O", 0.7772, 0.3886, 0.6537], ["Hf", 0.0311, 0.1679, 0.9092], ["Hf", 0.8305, 0.6599, 0.8499], ["Hf", 0.4663, 0.333, 0.8625], ["P", 0.2413, 0.7339, 0.7415], ["Hf", 0.8887, 0.8735, 0.5265], ["O", 0.5058, 0.2091, 0.5446], ["O", 0.978, 0.9803, 0.5783], ["O", 0.2743, 0.0285, 0.9456], ["O", 0.719, 0.7675, 0.8142], ["O", 0.6035, 0.2619, 0.9554], ["O", 0.9485, 0.2773, 0.7151], ["O", 0.5017, 0.6898, 0.7778], ["O", 0.176, 0.1583, 0.5915], ["O", 0.049, 0.738, 0.9493], ["O", 0.3798, 0.8689, 0.4537], ["O", 0.4978, 0.9606, 0.8994], ["O", 0.2, 0.8789, 0.8826], ["Hf", 0.123, 0.2176, 0.7056], ["O", 0.1087, 0.0679, 0.6772], ["O", 0.4713, 0.4, 0.4663], ["O", 0.5016, 0.3814, 0.7373], ["O", 0.2849, 0.425, 0.7536], ["O", 0.995, 0.6768, 0.875], ["O", 0.6215, 0.6177, 0.4577], ["O", 0.9935, 0.0073, 0.9251], ["O", 0.7293, 0.9368, 0.7242], ["O", 0.0155, 0.538, 0.4882], ["O", 0.2625, 0.294, 0.4975], ["O", 0.1326, 0.1251, 0.459], ["P", 0.9475, 0.9462, 0.8031], ["O", 0.5102, 0.9806, 0.5878], ["O", 0.1632, 0.6534, 0.5553], ["Hf", 0.753, 0.539, 0.692], ["O", 0.9995, 0.9357, 0.4852], ["O", 0.4828, 0.1259, 0.747], ["Hf", 0.648, 0.2982, 0.7631], ["O", 0.8795, 0.37, 0.4531], ["O", 0.4833, 0.7263, 0.6359], ["O", 0.9842, 0.1751, 0.8469], ["O", 0.3599, 0.756, 0.546], ["O", 0.929, 0.167, 0.6305], ["O", 0.7982, 0.299, 0.8013], ["Hf", 0.1492, 0.1647, 0.8158], ["Hf", 0.1237, 0.5687, 0.9014], ["Hf", 0.6055, 0.041, 0.7064], ["O", 0.6481, 0.2563, 0.8746], ["O", 0.699, 0.5118, 0.9625], ["O", 0.5252, 0.272, 0.8087], ["O", 0.0865, 0.4306, 0.573], ["O", 0.5215, 0.7014, 0.872], ["O", 0.5497, 0.4549, 0.8991], ["Hf", 0.3232, 0.0105, 0.8818], ["O", 0.8608, 0.377, 0.9832], ["O", 0.6851, 0.0275, 0.9611], ["P", 0.5196, 0.6046, 0.653], ["Hf", 0.0392, 0.8549, 0.8994], ["Hf", 0.4025, 0.8477, 0.5964], ["O", 0.4146, 0.1628, 0.6452], ["O", 0.5501, 0.3303, 0.623], ["O", 0.9298, 0.7299, 0.5554]]}, "structure_after_r2scan": {"lattice_angstrom": [[11.229, 0.0, 0.0], [0.0, 11.229, 0.0], [0.0, 0.0, 32.108]], "sites_fractional": [["Ge", 0.0311, 0.0084, 0.4387], ["Ge", 0.2287, 0.2362, 0.4441], ["Ge", 0.9788, 0.4817, 0.4372], ["Ge", 0.2773, 0.7611, 0.4339], ["Ge", 0.4823, 0.9684, 0.4316], ["Ge", 0.7743, 0.2703, 0.4292], ["Ge", 0.5303, 0.5034, 0.4325], ["Ge", 0.7194, 0.729, 0.4393], ["Ge", 0.3725, 0.1281, 0.3975], ["Ge", 0.3793, 0.6125, 0.393], ["Ge", 0.879, 0.1109, 0.3948], ["Ge", 0.8698, 0.6262, 0.3957], ["Si", 0.1283, 0.3769, 0.3969], ["Si", 0.1345, 0.8743, 0.3931], ["Si", 0.6386, 0.3792, 0.387], ["Si", 0.6249, 0.8659, 0.3908], ["Si", 0.252, 0.0025, 0.3505], ["Si", 0.2475, 0.4955, 0.3508], ["Si", 0.7487, 0.9952, 0.3504], ["Si", 0.7559, 0.5057, 0.3475], ["Ge", 0.0029, 0.2492, 0.3519], ["Ge", 0.0011, 0.7518, 0.3516], ["Ge", 0.5008, 0.251, 0.3508], ["Ge", 0.4982, 0.7456, 0.3486], ["Ge", 0.1264, 0.1236, 0.306], ["Ge", 0.3736, 0.3764, 0.306], ["Ge", 0.1264, 0.6236, 0.306], ["Ge", 0.3736, 0.8764, 0.306], ["Ge", 0.6264, 0.1236, 0.306], ["Ge", 0.8736, 0.3764, 0.306], ["Ge", 0.6264, 0.6236, 0.306], ["Ge", 0.8736, 0.8764, 0.306], ["Ge", 0.0014, 0.9986, 0.2613], ["Ge", 0.2486, 0.2514, 0.2613], ["Ge", 0.0014, 0.4986, 0.2613], ["Ge", 0.2486, 0.7514, 0.2613], ["Ge", 0.5014, 0.9986, 0.2613], ["Ge", 0.7486, 0.2514, 0.2613], ["Ge", 0.5014, 0.4986, 0.2613], ["Ge", 0.7486, 0.7514, 0.2613], ["Ge", 0.3736, 0.1236, 0.2176], ["Ge", 0.3736, 0.6236, 0.2176], ["Ge", 0.8736, 0.1236, 0.2176], ["Ge", 0.8736, 0.6236, 0.2176], ["Si", 0.1264, 0.3764, 0.2176], ["Si", 0.1264, 0.8764, 0.2176], ["Si", 0.6264, 0.3764, 0.2176], ["Si", 0.6264, 0.8764, 0.2176], ["Si", 0.2486, 0.9986, 0.1749], ["Si", 0.2486, 0.4986, 0.1749], ["Si", 0.7486, 0.9986, 0.1749], ["Si", 0.7486, 0.4986, 0.1749], ["Ge", 0.0014, 0.2514, 0.1749], ["Ge", 0.0014, 0.7514, 0.1749], ["Ge", 0.5014, 0.2514, 0.1749], ["Ge", 0.5014, 0.7514, 0.1749], ["Ge", 0.1264, 0.1236, 0.1311], ["Ge", 0.3736, 0.3764, 0.1311], ["Ge", 0.1264, 0.6236, 0.1311], ["Ge", 0.3736, 0.8764, 0.1311], ["Ge", 0.6264, 0.1236, 0.1311], ["Ge", 0.8736, 0.3764, 0.1311], ["Ge", 0.6264, 0.6236, 0.1311], ["Ge", 0.8736, 0.8764, 0.1311], ["Ge", 0.9982, 0.0049, 0.0842], ["Ge", 0.2492, 0.2493, 0.0848], ["Ge", 0.0003, 0.5051, 0.0864], ["Ge", 0.2402, 0.755, 0.0848], ["Ge", 0.4982, 0.0054, 0.0856], ["Ge", 0.7471, 0.2477, 0.0864], ["Ge", 0.4936, 0.5063, 0.0877], ["Ge", 0.7484, 0.7502, 0.0868], ["Ge", 0.3733, 0.125, 0.0366], ["Ge", 0.3576, 0.617, 0.042], ["Ge", 0.8608, 0.1185, 0.038], ["Ge", 0.8708, 0.6258, 0.0402], ["Si", 0.127, 0.3831, 0.0441], ["Si", 0.1272, 0.8906, 0.0382], ["Si", 0.6237, 0.3838, 0.048], ["Si", 0.6254, 0.8776, 0.0456], ["Si", 0.2797, 0.9769, 0.9916], ["Si", 0.2624, 0.4722, 0.9957], ["Si", 0.7505, 0.9697, 0.9963], ["Si", 0.7587, 0.4771, 0.0035], ["Ge", 0.9753, 0.2808, 0.0058], ["Ge", 0.9772, 0.7791, 0.9994], ["Ge", 0.4904, 0.2861, 0.0008], ["Ge", 0.4801, 0.764, 0.0086], ["O", 0.7392, 0.522, 0.8808], ["Hf", 0.3677, 0.3168, 0.6376], ["O", 0.902, 0.8393, 0.7717], ["O", 0.7739, 0.0186, 0.5399], ["O", 0.3889, 0.5033, 0.815], ["O", 0.6686, 0.1871, 0.7209], ["Hf", 0.9871, 0.558, 0.5472], ["Hf", 0.6211, 0.8137, 0.7528], ["O", 0.0741, 0.4374, 0.8706], ["O", 0.2875, 0.074, 0.8149], ["O", 0.0827, 0.7258, 0.7259], ["O", 0.7492, 0.6955, 0.7228], ["O", 0.0361, 0.0052, 0.795], ["O", 0.5672, 0.4516, 0.55], ["Hf", 0.6943, 0.3678, 0.915], ["O", 0.3719, 0.8657, 0.833], ["Hf", 0.6901, 0.4101, 0.5899], ["O", 0.4047, 0.1803, 0.8921], ["O", 0.3755, 0.8703, 0.9893], ["O", 0.4009, 0.4996, 0.6459], ["O", 0.5553, 0.0087, 0.4776], ["Hf", 0.381, 0.9601, 0.7761], ["Hf", 0.1177, 0.9989, 0.6168], ["O", 0.0491, 0.2591, 0.9584], ["O", 0.531, 0.7019, 0.9619], ["O", 0.2215, 0.6109, 0.8618], ["O", 0.2629, 0.3072, 0.8255], ["O", 0.5535, 0.9405, 0.7964], ["O", 0.2942, 0.6623, 0.7107], ["O", 0.1794, 0.1796, 0.7517], ["O", 0.3201, 0.3259, 0.5794], ["O", 0.8313, 0.5727, 0.7957], ["O", 0.0311, 0.5379, 0.7773], ["O", 0.7046, 0.4362, 0.7408], ["Hf", 0.5961, 0.6223, 0.9148], ["O", 0.8136, 0.0327, 0.7992], ["Hf", 0.3355, 0.2673, 0.7665], ["O", 0.2302, 0.6551, 0.7822], ["O", 0.7019, 0.7573, 0.8925], ["O", 0.0409, 0.3253, 0.7955], ["Hf", 0.557, 0.1409, 0.6048], ["O", 0.9103, 0.884, 0.846], ["Hf", 0.1492, 0.2757, 0.5507], ["O", 0.8502, 0.8701, 0.9827], ["O", 0.8353, 0.4849, 0.5702], ["O", 0.6768, 0.0958, 0.6488], ["O", 0.2548, 0.892, 0.6107], ["O", 0.9868, 0.2098, 0.5383], ["Hf", 0.9222, 0.6689, 0.7495], ["O", 0.2239, 0.2922, 0.6742], ["O", 0.6238, 0.5577, 0.6336], ["O", 0.225, 0.6961, 0.4819], ["O", 0.772, 0.8007, 0.4841], ["O", 0.8235, 0.245, 0.9032], ["Hf", 0.6391, 0.1148, 0.513], ["O", 0.2471, 0.8566, 0.751], ["O", 0.6751, 0.0267, 0.8697], ["Hf", 0.3641, 0.6832, 0.831], ["Hf", 0.9017, 0.4053, 0.7669], ["Hf", 0.5691, 0.1023, 0.9139], ["O", 0.7232, 0.227, 0.5775], ["O", 0.1558, 0.1384, 0.8772], ["Hf", 0.7969, 0.2232, 0.6739], ["O", 0.3722, 0.3839, 0.9826], ["O", 0.7042, 0.2264, 0.4757], ["Hf", 0.884, 0.1314, 0.5758], ["Hf", 0.777, 0.1644, 0.8438], ["O", 0.1942, 0.5242, 0.9553], ["Hf", 0.3929, 0.5453, 0.7483], ["Hf", 0.1636, 0.4688, 0.8123], ["P", 0.2671, 0.6512, 0.5256], ["O", 0.531, 0.5953, 0.6991], ["O", 0.4715, 0.8984, 0.7223], ["O", 0.8984, 0.5224, 0.7122], ["Hf", 0.4287, 0.3742, 0.5262], ["O", 0.3291, 0.5311, 0.5221], ["Hf", 0.5811, 0.8675, 0.8545], ["O", 0.7622, 0.3843, 0.6547], ["Hf", 0.0027, 0.1714, 0.9087], ["Hf", 0.804, 0.6638, 0.8491], ["Hf", 0.4362, 0.3297, 0.8609], ["P", 0.2113, 0.7294, 0.7406], ["Hf", 0.8832, 0.8698, 0.5256], ["O", 0.5079, 0.2009, 0.5424], ["O", 0.9716, 0.9706, 0.5814], ["O", 0.255, 0.0233, 0.9453], ["O", 0.6899, 0.7697, 0.8126], ["O", 0.5813, 0.2601, 0.9539], ["O", 0.9269, 0.2691, 0.7179], ["O", 0.4709, 0.693, 0.7761], ["O", 0.1694, 0.1445, 0.593], ["O", 0.0345, 0.7388, 0.9487], ["O", 0.3782, 0.8672, 0.4535], ["O", 0.4704, 0.9597, 0.8984], ["O", 0.1676, 0.8829, 0.8813], ["Hf", 0.0944, 0.2009, 0.6978], ["O", 0.1045, 0.0419, 0.6759], ["O", 0.4714, 0.3971, 0.467], ["O", 0.4656, 0.3769, 0.7354], ["O", 0.2522, 0.4273, 0.7552], ["O", 0.9662, 0.6764, 0.8764], ["O", 0.6174, 0.6171, 0.4573], ["O", 0.9663, 0.0109, 0.9244], ["O", 0.6885, 0.9438, 0.7198], ["O", 0.0059, 0.5361, 0.4875], ["O", 0.2586, 0.2833, 0.4973], ["O", 0.1235, 0.1246, 0.4578], ["P", 0.9161, 0.9432, 0.8022], ["O", 0.5108, 0.9705, 0.5862], ["O", 0.1589, 0.6496, 0.5532], ["Hf", 0.7281, 0.5365, 0.6924], ["O", 0.9952, 0.9333, 0.485], ["O", 0.4385, 0.1218, 0.7445], ["Hf", 0.6142, 0.2996, 0.7621], ["O", 0.8838, 0.3626, 0.4511], ["O", 0.4644, 0.7131, 0.6341], ["O", 0.9525, 0.1676, 0.8465], ["O", 0.361, 0.743, 0.5422], ["O", 0.927, 0.1732, 0.6365], ["O", 0.7667, 0.2942, 0.7997], ["Hf", 0.1148, 0.1628, 0.8154], ["Hf", 0.1016, 0.575, 0.904], ["Hf", 0.5572, 0.0475, 0.7003], ["O", 0.6182, 0.2525, 0.8725], ["O", 0.687, 0.5079, 0.9602], ["O", 0.4907, 0.2688, 0.8065], ["O", 0.0854, 0.4219, 0.5698], ["O", 0.4928, 0.701, 0.8717], ["O", 0.5223, 0.4516, 0.8978], ["Hf", 0.2951, 0.0118, 0.8812], ["O", 0.8546, 0.3788, 0.9854], ["O", 0.6694, 0.0253, 0.9597], ["P", 0.4986, 0.5915, 0.6516], ["Hf", 0.0092, 0.8568, 0.8994], ["Hf", 0.4044, 0.8351, 0.5921], ["O", 0.4356, 0.1394, 0.6514], ["O", 0.5436, 0.317, 0.6222], ["O", 0.926, 0.7251, 0.5539]]}, "definitions": "The barrier for holes is the channel's valence edge less the insulator's, and that for electrons is the insulator's conduction edge less the channel's. By our own rule, the glass's valence edge passes over one filled level for every 20 anions, which in oxides usually puts it 0.2 to 0.7 eV under the highest, and with nitrogen can put it further. Its conduction edge passes over up to as many empty levels that are spread over fewer than ten atoms.", "run_times": ["r²SCAN and HSE06 on the channel's crystal in our DFT code (8 atoms): 227 s on 16 vCPUs (AMD EPYC).", "melt, quench and vibrations of the glass with PET-MAD, 6 runs (110 atoms): 2,249 to 2,726 s each on 4 vCPUs (AMD EPYC).", "r²SCAN relaxation of the glass in our DFT code, 6 runs (110 atoms): 255 to 842 s each on 16 vCPUs (AMD EPYC).", "levels of the glass in our DFT code, once with HSE06 and twice with dielectric-dependent PBE0, 6 runs (110 atoms): 584 to 987 s each on 16 vCPUs (AMD EPYC, Intel Xeon).", "melt and quench of the insulator on the channel with PET-MAD, 10 runs (226 atoms): 733 to 3,907 s each on 16 vCPUs (AMD EPYC, Intel Xeon).", "r²SCAN relaxation of the stack in our DFT code, 10 runs (226 atoms): 285 to 1,036 s each on 16 vCPUs (AMD EPYC, Intel Xeon)."]}